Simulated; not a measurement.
{"formula": "Ca2ScSbO6", "space_group": "P2_1/c", "property": "relaxed structure and formation energy", "method": {"name": "r²SCAN", "program": "dft", "known_error": "On oxides and halides in our tests, it missed measured formation enthalpies by 0.07 eV per atom and volumes by 1% on average. Its competing phases and elements may have used any of our builds. Put on one zero, their energies agreed within 0.13 meV per atom in nine of ten, but about one magnetic run in fifty ended in another state."}, "notes": ["A learned potential took the relaxation's first steps, and DFT finished it. No distortion of lower symmetry was looked for, except any that an order of spins or orbitals brings, so the crystal may be unstable against one.", "The values with spin–orbit coupling rest on a further run, with no atom moved. All the others leave it out.", "The hull is built from a list of measured and predicted phases of these elements, in the same method. Most of those were relaxed by a learned potential and then loosely by DFT, which in a few left the potential's cell as it was.", "In our tests the cohesive energies of 22 transition metals missed by 0.4 eV per atom on average, and a compound carries its elements' errors in proportion.", "A label such as O1 counts that element's sites, in the structure's order.", "The formation energy is relative to fcc Ca, hcp Sc (ferromagnetic in r²SCAN, unlike the real metal; the moments lower that metal by about 40 meV per Sc atom), rhombohedral Sb and O₂ molecules.", "Our list of phases has no other structure of this formula, so none was compared.", "The gap in r²SCAN is typically 20 to 30% too narrow, by our tests."], "structure": {"cell": {"a": 5.49, "b": 5.643, "c": 9.582, "beta": 124.96}, "sites": [["Ca", "4e", 0.2624, 0.05, 0.7497], ["Sc", "2a", 0, 0, 0], ["Sb", "2d", 0.5, 0, 0.5], ["O", "4e", 0.1615, 0.0329, 0.2574], ["O", "4e", 0.2583, 0.6974, 0.049], ["O", "4e", 0.3582, 0.211, 0.0519]], "relaxed_in": "r²SCAN", "before_relaxation": {"source": "a calculated one from the Materials Project", "space_group": "P2_1/c", "cell": {"a": 5.551, "b": 5.697, "c": 9.684, "beta": 124.94}, "sites": [["Ca", "4e", 0.2632, 0.0482, 0.7497], ["Sc", "2a", 0, 0, 0], ["Sb", "2d", 0.5, 0, 0.5], ["O", "4e", 0.1594, 0.0337, 0.2573], ["O", "4e", 0.2609, 0.7001, 0.0501], ["O", "4e", 0.3571, 0.2124, 0.0534]]}}, "values": {"formation_energy_eV_per_atom": -2.966, "energy_above_hull_meV_per_atom": 0, "cohesive_energy_eV_per_atom": 5.74, "band_gap_eV": 4.6, "gap_is_direct": false, "least_direct_gap_eV": 4.8, "density_g_per_cm3": 4.68, "volume_Å3_per_atom": 12.17, "magnetic_order": "none", "formation_energy_with_spin_orbit_eV_per_atom": -2.962, "band_gap_with_spin_orbit_eV": 4.6, "least_direct_gap_with_spin_orbit_eV": 4.8, "dimensions_of_bonding": 3, "is_polar": false, "nearest_neighbours_Å": {"Sb–O": 1.98, "Sc–O": 2.09, "Ca–O": 2.34}, "neighbours": {"Ca": "8 O at 2.34 to 2.78 Å [1 more O at 3.24 Å]", "Sc": "6 O (2 at 2.09 and 4 at 2.10 Å) [ScO₆ octahedron]", "Sb": "6 O (2 at 1.98 and 4 at 1.99 Å) [SbO₆ octahedron]", "O1": "1 Sb at 1.99 Å, 1 Sc at 2.10 Å and 2 Ca at 2.34 and 2.43 Å", "O2": "1 Sb at 1.98 Å, 1 Sc at 2.09 Å (Sb–O–Sc 150°) and 3 Ca (1 at 2.37, 1 at 2.62 and 1 at 2.77 Å)", "O3": "1 Sb at 1.99 Å, 1 Sc at 2.10 Å (Sb–O–Sc 149°) and 3 Ca (1 at 2.36, 1 at 2.61 and 1 at 2.78 Å)"}, "shortest_distances_of_other_pairs_Å": {"Ca–Sc": 3.21, "Ca–Sb": 3.21, "Ca–Ca": 3.84, "Sc–Sb": 3.93}, "lowest_mixture_of_other_formulas": [{"formula": "Ca2Sb2O7", "space_group": "Imma", "share_of_atoms": 0.55, "formation_energy_eV_per_atom": -2.36, "structure_is_from": "the Materials Project"}, {"formula": "CaSc2O4", "space_group": "Pnma", "share_of_atoms": 0.35, "formation_energy_eV_per_atom": -3.692, "structure_is_from": "the Materials Project"}, {"formula": "CaO", "space_group": "Fm-3m", "share_of_atoms": 0.1, "formation_energy_eV_per_atom": -3.219, "structure_is_from": "the Materials Project"}], "energy_above_that_mixture_meV_per_atom": -54}, "notes_on_the_results": {"notes": ["Through its 8 O, Ca shares faces with 1 Sc and 1 Sb, edges with 4 Ca, 2 Sc and 2 Sb, and corners with 6 Ca, 1 Sc and 1 Sb. Through its 6 O, Sc shares faces with 2 Ca, edges with 4 Ca, and corners with 2 Ca and 6 Sb. Through its 6 O, Sb shares faces with 2 Ca, edges with 4 Ca, and corners with 2 Ca and 6 Sc.", "The relaxed crystal is itself among the listed phases, one from the Materials Project, and the Materials Project or the COD lists a sample in its space group.", "No moments survive from a start with parallel spins.", "The band gap is indirect, from the zone-boundary point k = (0.5, 0, 0) to Γ. The least direct gap lies at Γ. Here k is in the reciprocal axes of the conventional cell."]}, "run_times": {"relaxation_and_ground_state": ["r²SCAN single point, 3 runs (20 atoms): from 8 s (24 k-points) to 35 s (150 k-points) on 4 vCPUs (Intel Xeon), summing to 67 s.", "r²SCAN relaxation (20 atoms, 36 k-points, 5 steps): 12 s on 4 vCPUs (AMD EPYC 9R45).", "r²SCAN single point with band energies, 2 runs (20 atoms, 36 k-points): 20 s (bands at 32 k-points) and 33 s (bands at 92 k-points) on 4 vCPUs (Intel Xeon).", "r²SCAN+SOC single point with band energies (20 atoms, 24 k-points, bands at 12 k-points): 22 s on 4 vCPUs (AMD EPYC 9R45).", "Together these used 10 vCPU-minutes."]}}